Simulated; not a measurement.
{"formula": "Ca6AlCr3Si6O24", "space_group": "C2/c", "property": "electric field gradients and quadrupole couplings", "method": {"name": "r²SCAN+U (U = 1 eV on Cr)", "program": "dft", "known_error": "In our tests on 74 crystals, none a known magnet or with a U, 83 quadrupole couplings lay typically 10% from the measured ones, but small ones can be far off, and in four salts with nearly degenerate d orbitals Fe's Mössbauer splittings were mostly 1.6 to 3 times too large."}, "notes": ["The gradients are for atoms at rest. Vzz is the tensor's principal value of largest size. A coupling is the size of eQVzz/h, for the isotope's tabulated quadrupole moment Q (Stone, IAEA, INDC(NDS)-0833, 2021). A site's number counts its element's sites in the structure's order.", "The gradients are those of the magnetic state, whose order, uneven filling of the orbitals or slight distortion can give a site a gradient or an asymmetry that the structure's symmetry forbids. Where it makes a site's atoms differ, the largest is given. An NQR line leaves out the hyperfine field of that order, which would split it.", "The remaining notes are on the crystal's structure and ground state.", "In our tests on oxides, the gap in r²SCAN with a U missed measured ones by 0.5 eV on average, and was about as often too wide as too narrow.", "r²SCAN+U can choose the wrong magnetic order, or give one to a crystal that really has none."], "structure": {"cell": {"a": 16.889, "b": 11.967, "c": 11.966, "beta": 134.87}, "sites": [["Ca", "4e", 0, 0.1235, 0.25], ["Ca", "4e", 0, 0.624, 0.25], ["Ca", "8f", 0.1237, 0.25, 0.624], ["Ca", "8f", 0.2498, 0.0006, 0.1261], ["Al", "4c", 0.25, 0.25, 0], ["Cr", "4a", 0, 0, 0], ["Cr", "4b", 0, 0.5, 0], ["Cr", "4d", 0.25, 0.25, 0.5], ["Si", "4e", 0, 0.3742, 0.25], ["Si", "4e", 0, 0.8719, 0.25], ["Si", "8f", 0.127, 0.2498, 0.1248], ["Si", "8f", 0.2504, 0.4974, 0.1234], ["O", "8f", 0.0401, 0.3454, 0.991], ["O", "8f", 0.0412, 0.1543, 0.0881], ["O", "8f", 0.0472, 0.0414, 0.8928], ["O", "8f", 0.0489, 0.4603, 0.2033], ["O", "8f", 0.0952, 0.2884, 0.3936], ["O", "8f", 0.0987, 0.2134, 0.8043], ["O", "8f", 0.1542, 0.0492, 0.6943], ["O", "8f", 0.1547, 0.4533, 0.6135], ["O", "8f", 0.2023, 0.0942, 0.4147], ["O", "8f", 0.2052, 0.4001, 0.9924], ["O", "8f", 0.2116, 0.2972, 0.3062], ["O", "8f", 0.2135, 0.2046, 0.1139]], "relaxed_in": "r²SCAN+U (U = 1 eV on Cr)", "starting_structure": "a calculated one from the Materials Project"}, "values": {"sites": {"Ca1": {"Vzz_1e21_V_per_m2": -3.48, "asymmetry": 0.28, "isotope": "43Ca", "quadrupole_coupling_size_MHz": 3.43, "highest_NQR_line_MHz": 0.729}, "Ca2": {"Vzz_1e21_V_per_m2": -3.59, "asymmetry": 0.16, "isotope": "43Ca", "quadrupole_coupling_size_MHz": 3.54, "highest_NQR_line_MHz": 0.757}, "Ca3": {"Vzz_1e21_V_per_m2": -3.53, "asymmetry": 0.22, "isotope": "43Ca", "quadrupole_coupling_size_MHz": 3.48, "highest_NQR_line_MHz": 0.742}, "Ca4": {"Vzz_1e21_V_per_m2": -3.53, "asymmetry": 0.21, "isotope": "43Ca", "quadrupole_coupling_size_MHz": 3.48, "highest_NQR_line_MHz": 0.743}, "Al": {"Vzz_1e21_V_per_m2": 0.88, "asymmetry": 0.2, "Vzz_axis": "at 58° to its shortest bond (to O)", "isotope": "27Al", "quadrupole_coupling_size_MHz": 3.12, "highest_NQR_line_MHz": 0.928}, "Cr1": {"Vzz_1e21_V_per_m2": 1.18, "asymmetry": 0.29, "isotope": "53Cr", "quadrupole_coupling_size_MHz": 4.3, "highest_NQR_line_MHz": 2.18}, "Cr2": {"Vzz_1e21_V_per_m2": 1.06, "asymmetry": 0.38, "isotope": "53Cr", "quadrupole_coupling_size_MHz": 3.83, "highest_NQR_line_MHz": 1.96}, "Cr3": {"Vzz_1e21_V_per_m2": 0.91, "asymmetry": 0.44, "isotope": "53Cr", "quadrupole_coupling_size_MHz": 3.31, "highest_NQR_line_MHz": 1.71}, "Si1": {"Vzz_1e21_V_per_m2": -1.47, "asymmetry": 0.11}, "Si2": {"Vzz_1e21_V_per_m2": -1.4, "asymmetry": 0.54}, "Si3": {"Vzz_1e21_V_per_m2": -1.43, "asymmetry": 0.29}, "Si4": {"Vzz_1e21_V_per_m2": -1.43, "asymmetry": 0.29}, "O1": {"Vzz_1e21_V_per_m2": 6.94, "asymmetry": 0.54, "isotope": "17O", "quadrupole_coupling_size_MHz": 4.29, "highest_NQR_line_MHz": 1.23}, "O2": {"Vzz_1e21_V_per_m2": 6.86, "asymmetry": 0.52, "isotope": "17O", "quadrupole_coupling_size_MHz": 4.25, "highest_NQR_line_MHz": 1.22}, "O3": {"Vzz_1e21_V_per_m2": 6.97, "asymmetry": 0.51, "isotope": "17O", "quadrupole_coupling_size_MHz": 4.31, "highest_NQR_line_MHz": 1.24}, "O4": {"Vzz_1e21_V_per_m2": 6.83, "asymmetry": 0.55, "isotope": "17O", "quadrupole_coupling_size_MHz": 4.23, "highest_NQR_line_MHz": 1.2}, "O5": {"Vzz_1e21_V_per_m2": 6.75, "asymmetry": 0.54, "isotope": "17O", "quadrupole_coupling_size_MHz": 4.18, "highest_NQR_line_MHz": 1.19}, "O6": {"Vzz_1e21_V_per_m2": 7.06, "asymmetry": 0.36, "isotope": "17O", "quadrupole_coupling_size_MHz": 4.37, "highest_NQR_line_MHz": 1.28}, "O7": {"Vzz_1e21_V_per_m2": 6.95, "asymmetry": 0.51, "isotope": "17O", "quadrupole_coupling_size_MHz": 4.3, "highest_NQR_line_MHz": 1.23}, "O8": {"Vzz_1e21_V_per_m2": 6.85, "asymmetry": 0.55, "isotope": "17O", "quadrupole_coupling_size_MHz": 4.24, "highest_NQR_line_MHz": 1.21}, "O9": {"Vzz_1e21_V_per_m2": 6.87, "asymmetry": 0.5, "isotope": "17O", "quadrupole_coupling_size_MHz": 4.25, "highest_NQR_line_MHz": 1.22}, "O10": {"Vzz_1e21_V_per_m2": 7.0, "asymmetry": 0.39, "isotope": "17O", "quadrupole_coupling_size_MHz": 4.33, "highest_NQR_line_MHz": 1.26}, "O11": {"Vzz_1e21_V_per_m2": 6.89, "asymmetry": 0.5, "isotope": "17O", "quadrupole_coupling_size_MHz": 4.26, "highest_NQR_line_MHz": 1.22}, "O12": {"Vzz_1e21_V_per_m2": 6.97, "asymmetry": 0.39, "isotope": "17O", "quadrupole_coupling_size_MHz": 4.32, "highest_NQR_line_MHz": 1.26}}}, "ground_state": {"method": "r²SCAN+U", "program": "dft", "energy_above_hull_meV_per_atom": 1, "magnetic_order": "ferrimagnetic"}, "notes_on_the_results": {"notes": ["By Löwdin's projections, Al's p orbital along the axis of Vzz holds 0.43 electrons, and the two across it 0.43 each on average. These counts move charge from anions to cations, so they compare only between sites with like neighbours, and to about 0.03 electron. In our tests an imbalance of under 0.2 electron followed the gradient poorly."]}, "run_times": {"this_property": ["r²SCAN+U single point with electric field gradients (80 atoms, 60 k-points, spin-polarised): 2.6 min on 16 vCPUs (AMD EPYC).", "r²SCAN+U single point (80 atoms, 60 k-points, spin-polarised): 5.1 min on 16 vCPUs (AMD EPYC).", "Together these used 2.0 vCPU-hours."]}}